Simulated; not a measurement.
{"formula": "C15H17ClCuN2O2", "space_group": "P-1", "property": "band gap", "method": {"name": "HSE06, without phonons or spin–orbit coupling", "program": "dft", "known_error": "In our tests on nine magnetic oxides of copper, HSE06's gap was always wider than the measured one, by 1.4 eV on average."}, "notes": ["Excitations within a partly filled d shell can absorb light far below this gap.", "Coordinates of k are in the reciprocal axes of the conventional cell.", "The remaining notes are on the crystal's structure and ground state.", "r²SCAN binds monovalent Cu in oxides too weakly against divalent Cu and the metal, by about 0.1 eV for each Cu atom in our test against measurement. So it makes Cu₂O unstable against CuO and Cu, though the real one is stable. r²SCAN binds monovalent Cu in halides too weakly against divalent Cu and the metal, by 0.3 to 0.5 eV for each Cu atom in our tests against measurement. So it makes the real CuCl, CuBr and CuI unstable, and halides with less Cu too stable.", "r²SCAN+rVV10 can choose the wrong magnetic order, or give one to a crystal that really has none."], "caution": "The crystal's structure or ground state is in some doubt; see the notes after the results.", "values": {"band_gap_eV": 3.0, "gap_type": "direct", "valence_top_at": "zone-boundary point k = (0.5, 0, 0)", "conduction_bottom_at": "zone-boundary point k = (0.5, 0, 0)", "least_direct_gap_eV": 3.0, "sizes_of_the_largest_moments_within_atomic_spheres_μB": {"Cu": 0.69}}, "structure": {"cell": {"a": 7.039, "b": 8.918, "c": 11.661, "alpha": 101.93, "beta": 101.07, "gamma": 92.8}, "sites": [["N", "2i", 0.1163, 0.3531, 0.2473], ["N", "2i", 0.1943, 0.3565, 0.0385], ["H", "2i", 0.0422, 0.2631, 0.5019], ["H", "2i", 0.0086, 0.155, -0.0023], ["H", "2i", 0.084, -0.001, 0.3854], ["H", "2i", 0.0736, 0.4861, 0.404], ["H", "2i", 0.14, 0.9699, 0.1806], ["H", "2i", 0.2514, 0.2616, 0.8734], ["H", "2i", 0.2587, 0.1273, 0.0325], ["H", "2i", 0.2809, -0.0226, 0.6085], ["H", "2i", 0.2897, 0.6291, 0.5634], ["H", "2i", 0.3318, 0.3837, 0.7363], ["H", "2i", 0.3526, 0.8971, 1], ["H", "2i", 0.418, 0.8757, 0.7981], ["H", "2i", 0.3892, 0.1528, 0.5889], ["H", "2i", 0.4369, 0.8198, 0.2105], ["H", "2i", 0.4678, 0.5016, 0.5941], ["H", "2i", 0.4699, 0.2972, 0.3749], ["H", "2i", 0.5326, -0.0015, 0.608], ["Cu", "2i", 0.1798, 0.5234, 0.17], ["C", "2i", 0.0692, 0.2453, 0.4117], ["C", "2i", 0.0901, 0.0996, 0.3472], ["C", "2i", 0.0842, 0.369, 0.3586], ["C", "2i", 0.1208, 0.0826, 0.2315], ["C", "2i", 0.13, 0.212, 0.1831], ["C", "2i", 0.1486, 0.2036, 0.0564], ["C", "2i", 0.2431, 0.3672, 0.9389], ["C", "2i", 0.2895, 0.508, 0.906], ["C", "2i", 0.2938, 0.655, 0.9835], ["C", "2i", 0.3355, 0.498, 0.7923], ["C", "2i", 0.3443, 0.785, 0.9403], ["C", "2i", 0.3803, 0.6267, 0.7505], ["C", "2i", 0.3829, 0.7714, 0.8272], ["C", "2i", 0.4112, 0.0583, 0.6357], ["C", "2i", 0.4193, 0.6138, 0.6272], ["O", "2i", 0.254, 0.6767, 0.0904], ["O", "2i", 0.4438, 0.1112, 0.7619], ["Cl", "2i", 0.1674, 0.7141, 0.3272]], "relaxed_in": "r²SCAN+rVV10", "starting_structure": "a measured one from the Crystallography Open Database"}, "ground_state": {"method": "r²SCAN+rVV10", "program": "dft", "energy_above_hull_meV_per_atom": 193, "band_gap_eV": 1.58, "magnetic_order": "antiferromagnetic", "kind_of_order_is_decided_in_this_method": false}, "notes_on_the_results": {"notes": ["The valence bands are as high at the zone-boundary point k = (0.5, −0.5, 0), to within 0.01 eV.", "The conduction bands are as low at Γ, to within 0.01 eV.", "The remaining notes are on the crystal's structure and ground state.", "Its volume ends 8% smaller than in the measured structure from which it began. The calculation leaves out thermal and zero-point expansion.", "The magnetic order is undecided, since the lowest states are too close to rank with confidence."]}, "run_times": {"this_property": ["HSE06 single point with band energies (76 atoms, 12 k-points, bands at 7 k-points, spin-polarised): 2.4 min on 32 vCPUs (Intel Xeon)."]}}